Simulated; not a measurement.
{"formula": "ScMnAl5", "space_group": "P4/mmm", "property": "relaxed structure and formation energy", "method": {"name": "r²SCAN", "program": "dft", "known_error": "On magnetic metals in our tests, it missed measured formation enthalpies by 0.08 eV per atom and volumes by 2% on average. Its competing phases and elements may have used any of our builds. Put on one zero, their energies agreed within 0.13 meV per atom in nine of ten, but about one magnetic run in fifty ended in another state."}, "notes": ["A learned potential took the relaxation's first steps, and DFT finished it. No distortion of lower symmetry was looked for, except any that an order of spins or orbitals brings, so the crystal may be unstable against one.", "The hull is built from a list of measured and predicted phases of these elements, in the same method. Most of those were relaxed by a learned potential and then loosely by DFT, which in a few left the potential's cell as it was.", "In our tests the cohesive energies of 22 transition metals missed by 0.4 eV per atom on average, and a compound carries its elements' errors in proportion.", "The states at the Fermi level are averaged over about 0.1 eV.", "A label such as Al1 counts that element's sites, in the structure's order.", "The formation energy is relative to hcp Sc (ferromagnetic in r²SCAN, unlike the real metal; the moments lower that metal by about 40 meV per Sc atom), antiferromagnetic δ-Mn (lower in r²SCAN than its usual form) and fcc Al.", "Our list of phases has no other structure of this formula, so none was compared.", "r²SCAN can give a metal moments that are too large, or that the real one lacks, and can choose the wrong order."], "caution": "Some of these results are doubtful; see the notes after them.", "structure": {"cell": {"a": 4.209, "c": 6.683}, "sites": [["Sc", "1a", 0, 0, 0], ["Mn", "1b", 0, 0, 0.5], ["Al", "1c", 0.5, 0.5, 0], ["Al", "4i", 0, 0.5, 0.2989]], "relaxed_in": "r²SCAN", "before_relaxation": {"source": "a calculated one from the Alexandria database", "space_group": "P4/mmm", "cell": {"a": 4.188, "c": 6.688}, "sites": [["Sc", "1a", 0, 0, 0], ["Mn", "1b", 0, 0, 0.5], ["Al", "1c", 0.5, 0.5, 0], ["Al", "4i", 0, 0.5, 0.3022]]}}, "values": {"formation_energy_eV_per_atom": -0.324, "energy_above_hull_meV_per_atom": 64, "cohesive_energy_eV_per_atom": 3.93, "band_gap_eV": 0.0, "states_at_fermi_level_per_eV_per_atom": 0.41, "unenhanced_sommerfeld_coefficient_mJ_per_K2_per_mol_of_atoms": 0.96, "density_g_per_cm3": 3.29, "volume_Å3_per_atom": 16.91, "magnetic_order": "antiferromagnetic", "kind_of_order_is_decided_in_this_method": true, "net_moment_μB_per_formula_unit": 0.0, "dimensions_of_bonding": 3, "is_polar": false, "nearest_neighbours_Å": {"Mn–Al": 2.5, "Al–Al": 2.69, "Sc–Al": 2.9}, "neighbours": {"Sc": "12 Al (8 at 2.90 and 4 at 2.98 Å) and 2 Mn at 3.34 Å", "Mn": "8 Al at 2.50 Å and 2 Sc at 3.34 Å", "Al1": "8 Al at 2.90 Å and 4 Sc at 2.98 Å [cuboctahedron]", "Al2": "2 Mn at 2.50 Å, 7 Al (1 at 2.69, 2 at 2.90 and 4 at 2.98 Å) and 2 Sc at 2.90 Å"}, "lowest_mixture_of_other_formulas": [{"formula": "ScAl3", "space_group": "Pm-3m", "share_of_atoms": 0.571, "formation_energy_eV_per_atom": -0.481, "structure_is_from": "the Materials Project"}, {"formula": "Mn3Al5", "space_group": "I4/mmm", "share_of_atoms": 0.305, "formation_energy_eV_per_atom": -0.283, "structure_is_from": "Alexandria"}, {"formula": "Mn3Al10", "space_group": "P6_3/mmc", "share_of_atoms": 0.124, "formation_energy_eV_per_atom": -0.214, "structure_is_from": "the Materials Project"}], "energy_above_that_mixture_meV_per_atom": 64}, "notes_on_the_results": {"notes": ["Against the structure on which the magnetic orders were first compared, the lowest one's relaxation strains the crystal by up to 1.1%."]}, "run_times": {"relaxation_and_ground_state": ["The learned potential PET-OMat, first guess at the structure, which DFT may not use (7 atoms): 7 s on 4 vCPUs (Intel Xeon).", "r²SCAN single point, 13 runs: from 6 s (7 atoms, 294 k-points, light settings) to 16 s (14 atoms, 128 k-points, spin-polarised, light settings) on 4 vCPUs (AMD EPYC), summing to 2.4 min.", "r²SCAN single point, 4 runs (spin-polarised): from 8 s (14 atoms, 150 k-points, light settings) to 11 s (28 atoms, 72 k-points, light settings) on 16 vCPUs (AMD EPYC), summing to 36 s.", "r²SCAN relaxation, 3 runs (spin-polarised): from 11 s (7 atoms, 384 k-points, 5 steps) to 15 s (14 atoms, 200 k-points, 6 steps) on 16 vCPUs (AMD EPYC), summing to 38 s.", "r²SCAN relaxation (7 atoms, 384 k-points, 6 steps): 11 s on 4 vCPUs (AMD EPYC).", "r²SCAN single point with band energies (14 atoms, 360 k-points, bands at 100 k-points, spin-polarised): 12 s on 16 vCPUs (AMD EPYC).", "Together these used 34 vCPU-minutes."]}}